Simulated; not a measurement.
{"property": "segregation of a dopant, solute or vacancy to a planar fault", "host": "Pt", "host_structure": "fcc", "fault": "coherent twin boundary on (1 1 1)", "guest": "Si on a site of Pt", "series": ["Guests on sites of Pt at the coherent twin boundary on (1 1 1) in fcc Pt"], "definition": "A segregation energy is that of the cell with the guest at a site, less that with it at the reference, 9.1 Å from the fault's middle. A negative one means that the fault binds the guest.", "method": "r²SCAN, with plane waves and PAW, in a fixed periodic cell of 192 sites, in which the faults lie 18 Å apart and the guest 9.7 Å from its images. The learned potential PET-MAD, which knows no charge, relaxed 15 starts, with the guest or its neighbours pushed off each site. r²SCAN relaxed every atom, from each ideal site and from a form off it, keeping each start's symmetry. The plane waves faded out smoothly about a cutoff of 570 eV, with Gaussian smearing of 0.2 eV, and energies are taken to zero width. It was relaxed on 4×4×1 k-points, and its energy is on 7×7×2. The DFT code's search for lower electronic states ran on each final structure, on the coarser mesh, and included magnetic ones. PBEsol and RPBE repeated the main sites as single points on r²SCAN's structures, at 330 and 330 eV. The structures were scaled by 0.994 for PBEsol and 1.013 for RPBE, which brings the pure host to that functional's own volume. There is no spin–orbit coupling, and no vibration or temperature. Neighbours are listed out to 3.40 Å, or to 1.22 times the nearest one's distance if that is more.", "known_errors": "No segregation energy has been checked directly. The changes that they imply in an intrinsic fault's energy missed their check against four measured alloys of Cu and Ag, with 5 to 10% of solute: all fell, as measured, but the median error was 75% (8 mJ/m²), and the three of Cu fell too far. Wider or longer cells, or denser k-meshes, moved the energies of ten substitutional solutes in nonmagnetic elemental metals by 0.005 eV (5%) on average, and at most by 0.02. Larger cells weren't tried in compounds. A search with three times the starts and no symmetry changed one of 13 cases drawn at random, none of them an interstitial, by over 0.01 eV. That was Ni in TiN, by 0.06, which can leave its site in several directions. A metal's expansion is an estimate, corrected by the finer mesh's stress and a guessed stiffness, and can differ by 0.05 Å from its relaxed structure's.", "doubts": ["Some of these results are doubtful; see the notes after them."], "segregation_energy_on_the_site_nearest_the_fault's_middle_eV": {"r2SCAN": -0.04, "PBEsol": 0.108, "RPBE": -0.034}, "agreement": "The methods disagree on the sign. They span 0.148, or 244% of their mean size.", "sites": [{"height_ang": 0.0, "segregation_energy_eV": {"r2SCAN": -0.04, "PBEsol": 0.108, "RPBE": -0.034}, "r2SCAN": {"without_the_guest": {"stacking": "hexagonal", "neighbours_ang": "6 Pt at 2.787, 6 Pt at 2.808", "bader_charge_e": -0.01}, "neighbours_ang": "2 Pt at 2.480, 2 Pt at 2.488, 2 Pt at 2.568, 4 Pt at 2.932, 2 Pt at 3.175", "move_off_the_site_ang": 0.4, "bader_charge_e": 1.41, "segregation_on_the_coarser_mesh_eV": -0.035}}, {"height_ang": -2.3, "segregation_energy_eV": {"r2SCAN": 0.022, "PBEsol": 0.006, "RPBE": 0.011}, "r2SCAN": {"without_the_guest": {"stacking": "cubic", "neighbours_ang": "9 Pt at 2.786, 3 Pt at 2.808", "bader_charge_e": 0.0}, "neighbours_ang": "3 Pt at 2.681, 6 Pt at 2.739, 3 Pt at 2.781", "move_off_the_site_ang": 0.09, "bader_charge_e": 1.06, "segregation_on_the_coarser_mesh_eV": 0.03}}, {"height_ang": -4.57, "segregation_energy_eV": {"r2SCAN": -0.009}, "r2SCAN": {"without_the_guest": {"stacking": "cubic", "neighbours_ang": "12 Pt at 2.786", "bader_charge_e": 0.0}, "neighbours_ang": "3 Pt at 2.689, 9 Pt at 2.739", "move_off_the_site_ang": 0.03, "bader_charge_e": 1.08, "segregation_on_the_coarser_mesh_eV": -0.012}}, {"height_ang": -6.85, "segregation_energy_eV": {"r2SCAN": -0.007}, "r2SCAN": {"without_the_guest": {"stacking": "cubic", "neighbours_ang": "12 Pt at 2.787", "bader_charge_e": 0.0}, "neighbours_ang": "2 Pt at 2.708, 4 Pt at 2.716, 2 Pt at 2.736, 4 Pt at 2.743", "move_off_the_site_ang": 0.0, "bader_charge_e": 1.07, "segregation_on_the_coarser_mesh_eV": -0.006}}, {"height_ang": -9.12, "role": "the reference", "stands_at_eV": 0.0, "r2SCAN": {"without_the_guest": {"stacking": "cubic", "neighbours_ang": "12 Pt at 2.787", "bader_charge_e": 0.0}, "neighbours_ang": "3 Pt at 2.712, 3 Pt at 2.718, 2 Pt at 2.735, 2 Pt at 2.740, 2 Pt at 2.745", "move_off_the_site_ang": 0.01, "bader_charge_e": 1.07}}], "change_in_the_fault's_energy_for_each_percent_of_those_sites_mJ_per_m2": {"about": "It's an estimate for dilute guests spread at random, with no segregation. One part sums the energies on the 5 atomic planes of Pt nearest the fault, and is uncertain by about 0.8, from the reference alone. The other is from the fault's own stress, as each per cent changes the lattice by −0.064%, taken as alike along all axes.", "r2SCAN": -1.6, "its_parts": {"from_the_sites": -0.3, "from_the_lattice": -1.3}}, "relaxation_volume_at_the_reference_from_the_cell's_pressure_r2SCAN_ang3": -2.9, "clean_fault_r2SCAN": {"energy_mJ_per_m2": 163, "expansion_along_the_normal_ang": 0.04, "volume_for_each_site_ang3": 15.34}, "perfect_crystal_r2SCAN": {"space_group": "Fm-3m (225)", "unstrained_cell_to_which_the_indices_refer": {"a_ang": 3.942, "b_ang": 3.942, "c_ang": 3.942, "alpha": 90.0, "beta": 90.0, "gamma": 90.0}, "bulk_modulus_at_fixed_shape_and_sites_GPa": 271}, "structures_r2SCAN": {"about": "The atoms are those nearest the guest, in Å from it, with z along the fault's normal.", "cell_ang": [[8.361, -4.827, 0.0], [0.0, 9.655, 0.0], [0.0, 0.0, 36.49]], "at_a_height_of_0.0_ang": ["Si 0.000 0.000 0.000", "Pt 0.903 -2.309 0.000", "Pt -1.548 1.937 0.000", "Pt 1.008 0.582 -2.199", "Pt 1.008 0.582 2.199", "Pt 1.143 2.300 0.000", "Pt 2.563 -0.160 0.000", "Pt -1.748 0.564 -2.286", "Pt -1.748 0.564 2.286", "Pt -0.385 -1.795 -2.286", "Pt -0.385 -1.795 2.286", "Pt -1.799 -2.616 0.000", "Pt -3.165 -0.250 0.000", "Pt 2.457 -1.824 -2.285", "Pt 2.457 -1.824 2.285", "Pt -0.351 3.039 -2.285", "Pt -0.351 3.039 2.285", "Pt -3.166 -1.828 -2.311", "Pt -3.166 -1.828 2.311", "Pt 3.852 2.224 0.000", "Pt 3.837 0.585 -2.304", "Pt 3.837 0.585 2.304", "Pt 2.425 3.030 -2.304", "Pt 2.425 3.030 2.304", "Pt -0.316 4.673 0.000", "Pt 3.889 -2.610 0.000", "Pt -0.350 1.403 -4.538", "Pt -0.350 1.403 4.538", "Pt 1.040 -1.004 -4.538", "Pt 1.040 -1.004 4.538"], "at_the_reference": ["Si 0.000 0.000 0.000", "Pt 1.363 0.781 -2.210", "Pt -1.363 0.781 -2.210", "Pt 0.000 1.568 2.215", "Pt 0.000 -1.579 -2.210", "Pt -1.363 -0.793 2.215", "Pt 1.363 -0.793 2.215", "Pt 1.370 2.367 0.003", "Pt -1.370 2.367 0.003", "Pt 2.740 -0.006 0.003", "Pt -2.740 -0.006 0.003", "Pt -1.370 -2.378 0.003", "Pt 1.370 -2.378 0.003", "Pt 0.000 3.248 -2.273", "Pt 2.818 1.621 2.278", "Pt -2.818 1.621 2.278", "Pt -2.818 -1.632 -2.273", "Pt 2.818 -1.632 -2.273", "Pt 0.000 -3.259 2.278", "Pt 0.000 1.605 -4.509", "Pt -1.395 -0.810 -4.509", "Pt 1.395 -0.810 -4.509", "Pt 1.395 0.799 4.514", "Pt -1.395 0.799 4.514", "Pt 0.000 -1.616 4.514", "Pt 2.759 3.205 -2.262", "Pt -2.759 3.205 -2.262", "Pt -1.400 3.989 2.268", "Pt 1.400 3.989 2.268", "Pt 4.159 0.780 -2.263"]}, "notes_on_the_results": {"doubts": ["The lowest form found isn't the same at every site, so a lower one may have been missed at some."]}, "run_times": ["r²SCAN relaxation of the perfect crystal, in the DFT code (1 atoms): 16 s on 8 vCPUs (AMD EPYC).", "r²SCAN relaxation of a fault, with single points of it and of the perfect crystal, in the DFT code, in which at least one calculation stopped for want of memory (16 atoms): 1,510 s on 16 vCPUs (Intel Xeon).", "a search of a guest's sites and forms on the learned potential PET-MAD (192 atoms): 160 s on 16 vCPUs (AMD EPYC).", "r²SCAN runs of the wide cell without a guest, in the DFT code (192 atoms): 298 s on 16 vCPUs (Intel Xeon).", "r²SCAN runs of the wide cell without a guest, in the DFT code (192 atoms): 38 s on one H100.", "r²SCAN relaxation and single point of a guest at one site, in the DFT code, 4 runs (192 atoms): 2,868 to 5,674 s each on 32 vCPUs (AMD EPYC, Intel Xeon).", "r²SCAN relaxation and single point of a guest at one site, in the DFT code, 6 runs (192 atoms): 89 to 161 s each on one H100.", "PBEsol search for the perfect crystal's volume, in the DFT code (1 atoms): 5 s on 8 vCPUs (AMD EPYC).", "PBEsol single points on r²SCAN's structures, in the DFT code, 3 runs (192 atoms): 1,776 to 3,823 s each on 16 vCPUs (Intel Xeon).", "RPBE search for the perfect crystal's volume, in the DFT code (1 atoms): 5 s on 8 vCPUs (AMD EPYC).", "RPBE single points on r²SCAN's structures, in the DFT code (192 atoms): 41 s on one H100.", "RPBE single points on r²SCAN's structures, in the DFT code, 2 runs (192 atoms): 898 to 916 s each on 16 vCPUs (AMD EPYC, Intel Xeon)."]}